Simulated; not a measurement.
{"formula": "RbI", "space_group": "Fm-3m", "property": "lattice thermal conductivity", "of": {"temperature_K": 600}, "method": {"name": "the phonons' Boltzmann equation with three-phonon, four-phonon and isotope scattering, and wave-like tunnelling between branches, on forces from r²SCAN+rVV10", "program": "The DFT code, phono3py 4.13 and FourPhonon 1.3, with our own scripts for the force constants", "known_error": "In our tests near 300 K, some in PBEsol, crystals that were too anharmonic for this method or had imaginary modes came out at 0.3 to 4 times the measured value."}, "notes": ["Wavevectors q are in the reciprocal axes of the conventional cell.", "The values leave out spin–orbit coupling.", "The remaining notes are on the crystal's structure and ground state.", "The gap of a halide in r²SCAN+rVV10 is typically 25 to 35% too narrow, by our tests.", "With spin–orbit coupling a gap in r²SCAN+rVV10 is usually too narrow, so it needn't be nearer the real one than the gap without."], "caution": "Some of these results are doubtful; see the notes after them.", "values": {"conductivity_W_per_m_K": null}, "structure": {"cell": {"a": 7.302}, "sites": [["Rb", "4a", 0, 0, 0], ["I", "4b", 0.5, 0.5, 0.5]], "relaxed_in": "r²SCAN+rVV10", "starting_structure": "a measured one from the Crystallography Open Database"}, "measured": ["The measured thermal conductivity of the lattice is 2.3 W/(m K), at 300 K (quoted by Toher et al., arXiv:1407.7789, 2014).", "Defects scatter too, so a real sample's value tends to lie below a perfect crystal's."], "ground_state": {"method": "r²SCAN+rVV10", "program": "dft", "energy_above_hull_meV_per_atom": 0, "magnetic_order": "none"}, "notes_on_the_results": {"notes": ["The conductivity isn't settled, since in displacements as large as thermal motion's at 600 K the cubic forces are 47.6% of the harmonic ones, and we trust force constants of the lattice at rest only up to 30%. The fitted force constants give no imaginary phonon.", "Its phonons' widths are on average 12.0% of their frequencies, where we trust this perturbation theory only up to 8%. Without four-phonon scattering, whose calculated rates are unsure once they are so high, the mean width would be 4.0%. The solution itself came to 0.94 W/(m K), as a mean over directions. That and the figures below may be far off, and count as no values. In our tests, crystals that were too anharmonic mostly came out at 0.4 to 0.9 times their measured conductivities, but CuI at 4 times. The force constants were fitted to the forces in 72 randomly displaced supercells, with Born charges found by perturbation theory with r²SCAN.", "The heat capacity is 0.85 MJ/(m³ K). In displacements as large as classical thermal motion's, the cubic forces are 48% of the harmonic ones. The strongest bonds set that figure, which says little of a loosely held atom. Over all the modes, most of which carry little heat, the phonons' widths are on average 12.0% of their frequencies, and would be 4.0% without four-phonon scattering. Four-phonon collisions make 39% of the scattering of those that carry the heat.", "Half of the heat is carried by phonons below 32 cm⁻¹, and nine tenths below 53, in a spectrum that reaches 107. Half is carried by free paths of over 5.1 nm, in modes that hold 11% of the heat capacity. Half is carried by phonons that are faster than 1.6 km/s, and half by those that live longer than 2.9 ps. These medians follow whichever modes still carry the heat, so more scattering can raise them.", "By frequency, in steps of 10 cm⁻¹ from zero, the shares of the heat are 6, 13, 24, 25, 17 and 9%, with 5% above 60. By branch, counted from the lowest at each wavevector, they are 39, 36, 21, 2, 1 and 1%.", "These are the 8 modes with the largest shares of the heat on this mesh of 9,261 wavevectors, each with its number of equivalent wavevectors, its frequency, speed and lifetime, and their joint share: branch 3 at q = (1/21, 1/21, 1/21), ×8, 8 cm⁻¹, 2.1 km/s, 52 ps, 1.8%; branch 1 at q = (5/21, 1/7, 1/21), ×48, 13 cm⁻¹, 1.6 km/s, 12 ps, 0.9%; branch 2 at q = (1/7, 1/21, 1/21), ×24, 9 cm⁻¹, 1.9 km/s, 15 ps, 0.9%; branch 1 at q = (2/21, 0, 0), ×6, 4 cm⁻¹, 0.85 km/s, 160 ps, 0.7%; branch 2 at q = (2/21, 0, 0), ×6, 4 cm⁻¹, 0.85 km/s, 160 ps, 0.7%; branch 1 at q = (1/7, 1/7, 1/21), ×24, 10 cm⁻¹, 1.9 km/s, 12 ps, 0.6%; branch 1 at q = (2/21, 2/21, 0), ×12, 5 cm⁻¹, 0.87 km/s, 93 ps, 0.6%; branch 1 at q = (1/3, 1/7, 1/21), ×48, 15 cm⁻¹, 1.4 km/s, 12 ps, 0.6%. The modes nearest Γ also stand for the longer waves that the mesh misses, so their shares, and those of the lowest frequencies, depend on the mesh. The four-phonon rates are sampled at random, so the lifetime and share of a mode that is scattered mostly that way can be far off.", "It would be 89% higher without four-phonon scattering, the same with one isotope of each element, and 2% lower by relaxation times, which treat every collision as resisting the flow. The rise without four-phonon scattering is more than those collisions' share suggests, partly since it rests on modes with little other scattering, which are sampled coarsely. Tunnelling between modes gives 9% of it, or 0.08 W/(m K), which is left out of the shares of the heat above. In grains of 100 nm, whose walls scatter every phonon, it is 0.87 W/(m K), or 93% as much. That includes 0.08 W/(m K) of tunnelling, which was calculated again with the walls' scattering added to the modes' widths. Of the heat in those grains, tunnelling aside, half is carried below 33 cm⁻¹ and nine tenths below 54, and the lowest three branches carry 96%. Tunnelling isn't calculated again for the mean values without four-phonon scattering and with one isotope of each element, but is held at 0.08 W/(m K).", "By the fitted force constants, the lowest optical mode at Γ is 82 cm⁻¹, with 60% of its kinetic energy on Rb and 40% on I; and the lowest mode of the waves that double the cell, at X, is 23 cm⁻¹, moving the atoms mostly across the wavevector, with 62% of its kinetic energy on I and 38% on Rb. Under 40 cm⁻¹ the fit can be off by tens of cm⁻¹, and can hide a weak instability. A mode can be low because its atoms are heavy, so these shares needn't show which atom is held most loosely.", "At 600 K its phonons are strongly damped. Heat then also shifts their frequencies, which is left out, and can change the value by a third or more.", "A separate calculation of its harmonic spectrum, by frozen waves, found no imaginary mode at its own wavevectors."]}, "run_times": {"this_property": ["Drawing of randomly displaced supercells: 1 s on 4 vCPUs (Intel Xeon).", "r²SCAN+rVV10 single point, 26 runs: from 8 s (32 atoms, 4 k-points) to 15 s (30 atoms, 2×2×2 k-mesh) on 16 vCPUs (AMD EPYC), summing to 4.1 min.", "r²SCAN+rVV10 single point, 50 runs: from 10 s (18 atoms, 4 k-points) to 24 s (24 atoms, 6 k-points) on 4 vCPUs (AMD EPYC), summing to 14 min.", "r²SCAN DFPT permittivity and Born charges with their ground state (2 atoms, 5×5×5 k-mesh, further k-points of its own for the field's response): 7 s on 4 vCPUs (AMD EPYC).", "phono3py and FourPhonon, phonon Boltzmann transport with three-phonon scattering and randomly sampled four-phonon processes, after a fit of force constants to given forces (2 atoms, 9,261 three-phonon q-points): 2.9 min on 16 vCPUs (AMD EPYC).", "Together these used 2.8 vCPU-hours."]}}